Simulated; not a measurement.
{"material": "amorphous Si₈₅Y₁₅ oxynitride with 26% N", "family": "silicate, aluminate and oxynitride glasses", "design": {"Al": 0, "Mg": 0, "Sr": 0, "La": 0, "Y": 15, "Sc": 0, "Ta": 0, "Ti": 0, "nitrogen": 26}, "nominal_atomic_percent": {"Si": 31.44, "Y": 5.55, "O": 46.63, "N": 16.38}, "method": "A learned potential (a NEP fitted to r²SCAN) cooled 16 melts of about 401 atoms from 4158 K at 7 K/ps in LAMMPS. Anions were kept from pairing in the melts, and any percentage of N in the name is of the anions. The densities and neighbours are the potential's, at 300 K, over the 16 that stayed amorphous. The mean coordination counts the anions around a cation, which lie within 2.1 Å of Si and 3 Å of Y, or 0.1 Å more for nitrogen. The neighbours are counted in the same way. The rest are means over small cells, which the potential quenched faster. r²SCAN in the DFT code relaxed the atoms without spin, in a cell whose volume the potential had set, and HSE06 was run on the result. A gap lies between a cell's highest filled and lowest empty levels at Γ, so tail and defect states count. The formation energy is from the elements' crystals and O₂ and N₂ molecules, with no correction. The quench is many orders of magnitude faster than any real melt's, and the glass has no hydrogen or pores, so a deposited film may be denser or lighter. This composition may crystallise, unmix or lose nitrogen when it is really melted.", "check_against_measurements": {"summary": "This method's density was compared with 56 measurements on bulk silicate, aluminate and oxynitride glasses, of which 23 were new after the potential's last refit. It was 4% low on average and 11% low at worst, in the only glass with Ta, and a change between two glasses was off by 3.7% (root mean square). Only one glass had Ti, and every one with nitrogen also had Mg, Sr, Sc, Y or La. The number density is the same quantity over the known mean mass, so it has the same errors. No deposited film was compared, and nor was any gap, formation energy or coordination number.", "properties": {"density": {"bar": "met", "least_change_taken_as_resolved": "8%"}, "number density": {"bar": "met", "least_change_taken_as_resolved": "8%"}}}, "density_g_per_cm3": {"mean": 2.924, "standard_error": 0.014}, "atoms_per_nm3": {"mean": 74.888, "standard_error": 0.344}, "mean_coordination": {"mean": 4.324, "standard_error": 0.007}, "formation_energy_ev_per_atom": {"mean": -2.464, "standard_error": 0.016}, "r2scan_gap_ev": {"mean": 3.732, "standard_error": 0.101}, "hse06_gap_ev": {"mean": 4.661, "standard_error": 0.096}, "each_glass_density_g_per_cm3": [2.891, 2.978, 2.888, 2.86, 2.974, 2.896, 2.958, 3.026, 2.908, 3.018, 2.884, 2.945, 2.866, 2.835, 2.95, 2.912], "neighbours": {"Si": {"O": {"number": 2.645, "distance_angstrom": 1.639}, "N": {"number": 1.359, "distance_angstrom": 1.727}}, "Y": {"O": {"number": 4.61, "distance_angstrom": 2.386}, "N": {"number": 1.531, "distance_angstrom": 2.45}}}, "small_cells": {"asked": 6, "relaxed": 6, "with_hse06": 6, "whose_relaxation_ended_early": 0, "with_crystalline_order": 0}, "run_times": ["a learned potential's quench at 7 K/ps in LAMMPS, 4 melts to a run, 4 runs (400 to 403 atoms): 3,971 to 4,975 s each on 4 vCPUs (AMD EPYC).", "a learned potential's quench of 6 small cells in LAMMPS (81 atoms): 216 s on 4 vCPUs (AMD EPYC).", "r²SCAN relaxation, 6 runs (76 to 81 atoms): 18 to 148 s each on 16 vCPUs (AMD EPYC, Intel Xeon).", "r²SCAN single point, 6 runs (76 to 81 atoms): 6 to 14 s each on 16 vCPUs (AMD EPYC, Intel Xeon).", "HSE06 single point, 6 runs (76 to 81 atoms): 11 to 22 s each on 16 vCPUs (AMD EPYC)."]}